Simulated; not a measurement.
{"formula": "Li2CaGeO4", "space_group": "I-42m", "property": "point defect", "of": {"defect": "Ca on Li's site"}, "method": {"name": "r²SCAN supercell at one k-point, searched from several starting structures in PBEsol, corrected for its size, and set against HSE06's band edges", "program": "VASP 6.6.1, with our DFT code for the band edges and the permittivity, and pydefect 0.10.1 for the correction"}, "notes": ["Charges from +1 to −1 were calculated, in a supercell of 64 atoms whose images lie 9.8 Å apart. There, at one mean-value k-point, away from Γ, VASP relaxed eleven defect structures with PBEsol, and then, with r²SCAN, the best at each charge that the defect held. A relaxation stops, often at its first step in the second functional, once it is predicted to gain under 4 meV more in the first or 8 meV in the second, and that gain is counted. One that runs out of steps may have up to 50 meV left. The size correction (after Kumagai and Oba) uses a static permittivity of 8.2 to 12.1 by axis.", "The remaining notes are on the crystal's structure and ground state.", "The gap in r²SCAN is typically 20 to 30% too narrow, by our tests."], "caution": "Some of these results are doubtful; see the notes after them.", "structure": {"cell": {"a": 5.124, "c": 6.583}, "sites": [["Li", "4d", 0, 0.5, 0.25], ["Ca", "2a", 0, 0, 0], ["Ge", "2b", 0, 0, 0.5], ["O", "8i", 0.2019, 0.2019, 0.3508]], "relaxed_in": "r²SCAN", "starting_structure": "a measured one from the Crystallography Open Database"}, "values": {"host_band_gap_eV": 6.17, "stable_charges": null, "transition_levels": [{"charges": "+1/0", "above_valence_band_eV": null, "below_conduction_band_eV": null}, {"charges": "0/-1", "above_valence_band_eV": null, "below_conduction_band_eV": null}], "formation_energy_with_fermi_level_at_valence_band_top_eV": {"+1": -1.91, "0": null, "-1": 8.41}, "formation_energy_with_fermi_level_in_mid_gap_eV": 1.17, "growth_for_these_energies": {"favours_the_defect": "most", "chemical_potentials_from_elements_at_0_K_eV": {"Ca": -3.06, "Li": -1.52}, "in_equilibrium_with": ["elemental Ge", "solid Ca₂GeO₄ from the Materials Project", "solid CaO from the Materials Project"]}, "opposite_growth": {"chemical_potentials_from_elements_at_0_K_eV": {"Ca": -5.73, "Li": -2.73}, "in_equilibrium_with": ["O₂ gas at 1000 K and 1 bar", "solid Li₄GeO₄ from the Materials Project", "solid Li₂GeO₃ from the Materials Project"], "adds_to_formation_energy_eV": 1.46}, "unpaired_electrons": {"+1": 0, "0": 1, "-1": 0}}, "ground_state": {"method": "r²SCAN", "program": "our DFT code", "energy_above_hull_meV_per_atom": 0, "magnetic_order": "none"}, "notes_on_the_results": {"notes": ["Aligned by the mean electrostatic potential, HSE06's valence-band top lies 0.83 eV below r²SCAN's, and its conduction-band bottom 0.25 eV above r²SCAN's, whose gap is 5.09 eV with the supercell's settings. Unless it is said below, a deep level stays put while those edges move, so its depth changes by that edge's shift.", "At a charge of +1, it has 4 O at 2.19 Å, where Li had 4 O at 1.96 Å. At a charge of −1, it has 6 O at 2.20 to 2.49 Å, where Li had 4 O at 1.96 Å, and lies 0.3 Å off the site, and 2 O atoms have moved 0.8 to 1.0 Å towards the defect's site. At a charge of 0 the defect has the localised electron. 34% of its orbital is on one Ge, with 45% in all on three O nearby. The Ge's 4 bonds to O, of 1.78 Å, lengthen by between 0.06 and 0.15 Å. The Ge moves 0.29 Å relative to those neighbours.", "The following capture's numbers are only for information, and aren't settled, since the energy of one of its two charges isn't. At a charge of 0 the defect can capture a hole from the valence-band top, which frees 5.12 eV. The atoms then move, by 4.6 amu^½ Å in mass-weighted distance, and give 2.14 eV to phonons, so the emission peaks at 2.98 eV. Of that relaxation, 0.36 eV is the correction for the cell's size, mostly for the ions' polarisation beyond it. The motion and its forces are only those within the cell. By the forces that set off that motion, the phonons' mean energy is 58 meV, and so the Huang–Rhys factor is 37. That makes the band 0.83 eV wide at half its height in the cold, and 0.92 eV at 300 K. The two states' parabolas cross 1.0 eV up, which is the classical barrier to capture without light. Any error in HSE06's gap passes into these energies.", "At a charge of 0 the electron is loosely trapped. In our tests such ones came out up to 1.1 eV deeper than in HSE06, so that charge's energy and levels aren't settled.", "These numbers aren't settled, and are only for information. The charges that came out stable are +1, 0 and −1. With the Fermi level at the valence-band top, the formation energy came out at 3.21 eV at a charge of 0. A localised carrier's energy is from an orbital of the distorted cell without it, and moves with its band edge from r²SCAN to HSE06. Counted from the valence-band top, the runs put the level (+1/0) at 5.12 eV and the level (0/−1) at 5.21 eV.", "O₂ is taken as no richer than at 1000 K and 1 bar, and all else is at 0 K. With the Fermi level less than 1.91 eV above the valence-band top its energy is below zero, so it would form until it had pushed the Fermi level back.", "Only the nearest neighbours are listed, so longer bonds may be left out. HSE06 often makes so wide a gap too narrow, by a few tenths of an eV or, in the widest, by over 2 eV, so levels may lie further from one edge or both than is given, and one just inside the true gap may be missed. The edges' error also passes into the formation energies of charged states, and of those with a shallow or localised carrier."], "on_the_method": {"known_error": "This sort of defect wasn't checked systematically, but donors' levels deeper than 0.1 eV were 0.4 eV from measured ones on average, and anion vacancies' 0.6 eV; formation energies were 0.5 eV off for Schottky and Frenkel pairs, nearly all in halides, and a like calculation of neutral oxygen vacancies was 0.8 eV off."}}, "run_times": {"this_property": ["Our DFT code, r²SCAN single point (8 atoms, 5×5×5 k-mesh): 5 s on 4 vCPUs (AMD EPYC).", "Our DFT code, HSE06 single point with band energies (8 atoms, 75 k-points, bands at 3 k-points): 18 s on 16 vCPUs (AMD EPYC).", "Our DFT code, r²SCAN single point with band energies (8 atoms, 6×6×6 k-mesh, bands at 4 k-points): 7 s on 4 vCPUs (AMD EPYC).", "Our DFT code, r²SCAN DFPT Γ-point phonons, permittivity and Born charges with their ground state (8 atoms, 5×5×5 k-mesh, further k-points of its own for the field's response): 22 s on 4 vCPUs (AMD EPYC).", "pydefect, finite-size charge corrections, 13 runs: 2 to 3 s each on 4 vCPUs, summing to 28 s.", "Its runs, timed or not, include those on the perfect crystal, and any on an element, but not those behind its hull of competing phases."]}}